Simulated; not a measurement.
{"formula": "TlTmSe2", "space_group": "R-3m", "property": "refractive index and optical absorption", "method": {"name": "r²SCAN+rVV10 by independent particles, moved to HSE06's gap, without excitons, local fields, phonons or spin–orbit coupling", "program": "our DFT code"}, "notes": ["The 4f electrons of Tm are held in the core, so every transition from or to them is missing, and the real crystal can absorb light below these onsets.", "The onsets share the error of HSE06's gap. In our tests on six semiconductors with 4f electrons in the core, HSE06's gap was narrower than the measured one, mostly an edge of absorption, by 0.35 eV on average and by up to 0.6.", "Coordinates of k are in the reciprocal axes of the conventional cell.", "The remaining notes are on the crystal's structure and ground state.", "Tm is calculated as trivalent, with its 4f electrons held in the core, so their moment and levels are left out. Its PAW file is pslibrary's, regenerated with an added f projector that was set by agreement with VASP.", "The gap in r²SCAN+rVV10 is typically 20 to 30% too narrow, by our tests.", "With spin–orbit coupling a gap in r²SCAN+rVV10 is usually too narrow, so it needn't be nearer the real one than the gap without.", "The ground state's values with spin–orbit coupling are our DFT code's without it, plus the changes that VASP finds in r²SCAN, since our DFT code can't add it with our PAW files that hold 4f electrons in the core."], "caution": "Some of these results are doubtful; see the notes after them.", "values": {"refractive_index_at_long_wavelengths": 2.75, "electronic_permittivity": 7.59, "refractive_index_at_589_nm": 3.01, "refractive_index_at_589_nm_by_polarisation": {"across c": 2.96, "along c": 3.12}, "birefringence_at_long_wavelengths": 0.123, "birefringence_at_589_nm": 0.162, "abbe_number": null, "onset_of_direct_absorption_at_1_per_μm_eV": 2.93, "onset_above_band_gap_eV": 1.36, "onset_of_direct_absorption_at_10_per_μm_eV": 3.37, "direct_absorption_at_589_nm_per_μm": 0, "efficiency_of_an_ideal_solar_cell_0.5_μm_thick_by_direct_absorption_percent": 3.2}, "structure": {"cell": {"a": 4.073, "c": 23.109}, "sites": [["Tl", "3a", 0, 0, 0], ["Tm", "3b", 0, 0, 0.5], ["Se", "6c", 0, 0, 0.2342]], "relaxed_in": "r²SCAN+rVV10", "starting_structure": "a calculated one from the Materials Project"}, "ground_state": {"method": "r²SCAN+rVV10", "program": "our DFT code", "energy_above_hull_meV_per_atom": 0, "magnetic_order_without_4f_moments": "none"}, "notes_on_the_results": {"notes": ["Every transition is moved up by 0.18 eV, which makes the least direct gap 2.56 eV, as in HSE06. The band gap in HSE06 is 1.57 eV, and without phonons nothing is absorbed between the two.", "The transition across r²SCAN+rVV10's least direct gap, at the zone-boundary point k = (0, 0, 1.5), is allowed: its Kane energy 2|p|²/m is 1.38 eV, as a mean over polarisations (0.00 across c and 4.1 along c).", "Direct absorption that is under 1 per μm, but can still matter in a thick piece, begins at the least direct gap of 2.56 eV.", "The polarisations' onsets lie close together: their spread, from where one reaches 1 per μm to where all do, is 0.06 eV.", "Up to 10 eV, the mean ε₂, smoothed, has peaks of 17 at 4.5 eV and 3.6 at 8.8 eV.", "The mean index rises by 0.2457 from 656 to 486 nm, for an Abbe number of 8.2, which doesn't count, since the crystal absorbs at or near those wavelengths.", "Sunlight (AM1.5G) offers 26.6 mA/cm² above the band gap of 1.57 eV, of which a film 500 nm thick on a mirror, with no reflection at its front, absorbs 2.9 by direct transitions. With only the radiative loss of a perfect absorber with that gap, a film's efficiency would be 3.2%. With so indirect a gap a real film also absorbs with a phonon's help, as silicon does, and could be far more efficient.", "Spin–orbit coupling, which is left out, narrows the least direct gap by an estimated 0.16 eV, and may move the onsets by as much.", "The remaining notes are on the crystal's structure and ground state.", "The ground state's band edges weren't searched for again with spin–orbit coupling, so its gap with that may be too wide."], "on_the_method": {"known_error": "We have no test with 4f electrons held in the core, and in our tests on 54 other crystals with direct gaps over 1.2 eV, it missed the refractive index measured below the gap by 3% on average."}}, "run_times": {"this_property": ["Our DFT code, HSE06 single point with band energies (4 atoms, 196 k-points, bands at 5 k-points): 61 s on 16 vCPUs (AMD EPYC).", "Our DFT code, r²SCAN+rVV10 single point with independent-particle optics, 2 runs (4 atoms, 196 k-points): 12 s (1 k-point for the optics, 14 empty bands) and 3.0 min (26 empty bands) on 4 vCPUs (AMD EPYC).", "Together these used 29 vCPU-minutes."]}}